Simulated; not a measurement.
{"formula": "ThP2N4", "space_group": "C2", "property": "refractive index and optical absorption", "method": {"name": "r²SCAN by independent particles, moved to HSE06's gap, without excitons, local fields, phonons or spin–orbit coupling", "program": "dft", "known_error": "In our tests on 54 crystals with direct gaps over 1.2 eV, it missed the refractive index measured below the gap by 3% on average, while Abbe numbers were about a quarter too high, and absorption near the edge was often only half the measured."}, "notes": ["The onsets share the error of HSE06's gap. In our tests on 150 semiconductors to which it gave 1 to 4 eV, HSE06 missed the measured gap by 0.3 eV on average, and was up to about 1 eV too narrow in ionic ones.", "Coordinates of k are in the reciprocal axes of the conventional cell.", "The remaining notes are on the crystal's structure and ground state.", "The gap in r²SCAN is typically 20 to 30% too narrow, by our tests."], "structure": {"cell": {"a": 8.86, "b": 6.096, "c": 7.423, "beta": 121.46}, "sites": [["Th", "2a", 0, 0, 0], ["Th", "2b", 0, 0.2582, 0.5], ["P", "4c", 0.0937, 0.6694, 0.3947], ["P", "4c", 0.2437, 0.392, 0.1978], ["N", "4c", 0.0338, 0.9025, 0.7007], ["N", "4c", 0.1504, 0.3032, 0.9668], ["N", "4c", 0.1901, 0.6456, 0.2482], ["N", "4c", 0.2244, 0.2297, 0.3668]], "relaxed_in": "r²SCAN", "starting_structure": "a calculated one from the Alexandria database"}, "values": {"refractive_index_at_long_wavelengths": 2.45, "electronic_permittivity": 6.03, "refractive_index_at_589_nm": 2.55, "refractive_index_at_589_nm_by_polarisation": {"at 52° from a": 2.47, "along b": 2.56, "at 21° from c": 2.63}, "birefringence_at_long_wavelengths": 0.126, "birefringence_at_589_nm": 0.161, "abbe_number": 19, "onset_of_direct_absorption_at_1_per_μm_eV": 3.21, "onset_above_band_gap_eV": 0.2, "onset_of_direct_absorption_at_10_per_μm_eV": 4.05, "direct_absorption_at_589_nm_per_μm": 0, "efficiency_of_an_ideal_solar_cell_0.5_μm_thick_by_direct_absorption_percent": 2.5}, "ground_state": {"method": "r²SCAN", "program": "dft", "energy_above_hull_meV_per_atom": 232, "magnetic_order": "none"}, "notes_on_the_results": {"notes": ["Every transition is moved up by 0.72 eV, which makes the least direct gap 3.21 eV, as in HSE06. The band gap in HSE06 is 3.01 eV, and without phonons nothing is absorbed between the two.", "The transition across r²SCAN's least direct gap, at a point near k = (0.89, 0.13, −0.09), is weak: its Kane energy 2|p|²/m is 0.30 eV, as a mean over polarisations. The first transition at that point whose mean Kane energy is 1 eV or more lies 3.00 eV higher.", "Some polarisation reaches 1 per μm at 3.21 eV, and at 3.77 eV all of them do, a spread of 0.56 eV. The first polarisation lies at 25° from c and the last at 59° from a, 87° apart.", "Up to 10 eV, the mean ε₂, smoothed by 0.1 eV, has a peak of 7.1 at 7.3 eV.", "Sunlight (AM1.5G) offers 1.8 mA/cm² above the band gap of 3.01 eV, of which a film 500 nm thick on a mirror, with no reflection at its front, absorbs 1.0 by direct transitions. With only the radiative loss of a perfect absorber with that gap, a film's efficiency would be 2.5%."]}, "run_times": {"this_property": ["HSE06 single point with band energies (14 atoms, 60 k-points, bands at 4 k-points): 21 s on 16 vCPUs (AMD EPYC).", "r²SCAN single point with independent-particle optics (14 atoms, 120 k-points, 60-point k-mesh for the optics, 105 bands, k·p interpolation between the k-points): 41 s on 4 vCPUs (Intel Xeon).", "r²SCAN single point with independent-particle optics (14 atoms, 120 k-points, 1 k-point for the optics, 44 empty bands): 59 s on 4 vCPUs (Intel Xeon).", "Together these used 12 vCPU-minutes."]}}